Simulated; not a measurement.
{"formula": "BiV2O6", "space_group": "P-1", "property": "Bader charges", "method": {"name": "r²SCAN+U (U = 1 eV on V), with Bader's analysis of the density", "program": "our DFT code", "known_error": "In our tests on over 100 crystals, our DFT code's and VASP's mean charges of an element differed by 0.01 e in the median, and by about 0.3 e at most, in perchlorates, where our DFT code's match a calculation with all the electrons."}, "notes": ["Sites are numbered by element in the order of the structure's list, and are given only where an element's atoms differ by 0.05 e or more.", "A Bader charge is not an oxidation state: in a salt it's usually smaller, and in an alloy it also counts how the atoms share the space.", "Our own script averages the atoms' charges, and gives any maximum of the density on a bond between two like atoms of a non-metal or metalloid to those atoms.", "The values leave out spin–orbit coupling.", "The remaining notes are on the crystal's structure and ground state.", "r²SCAN+U can choose the wrong magnetic order, or give one to a crystal that really has none.", "A U can give moments to a compound with one d electron that really has none, as it does the metal SrVO₃, and VO₂, whose ions really pair.", "With a U, an order of the d orbitals can distort a crystal far more than it really does."], "caution": "The crystal's structure or ground state is in some doubt; see the notes after the results.", "structure": {"cell": {"a": 5.067, "b": 6.946, "c": 7.284, "alpha": 67.88, "beta": 70.97, "gamma": 81.3}, "sites": [["Bi", "1a", 0, 0, 0], ["Bi", "1f", 0.5, 0, 0.5], ["V", "2i", 0.0357, 0.3795, 0.2185], ["V", "2i", 0.4567, 0.615, 0.2815], ["O", "2i", 0.062, 0.8703, 0.7305], ["O", "2i", 0.188, 0.6816, 0.1703], ["O", "2i", 0.2228, 0.4225, 0.943], ["O", "2i", 0.2703, 0.5777, 0.5744], ["O", "2i", 0.3027, 0.317, 0.3305], ["O", "2i", 0.4284, 0.1298, 0.7652]], "relaxed_in": "r²SCAN+U (U = 1 eV on V)", "starting_structure": "a calculated one from the Alexandria database"}, "values": {"mean_charges_e": {"Bi": 2.11, "V": 2.29, "O": -1.11}, "charges_of_unlike_sites_e": {"V1": 2.35, "V2": 2.22, "O1": -1.09, "O2": -1.09, "O3": -1.13, "O4": -1.16, "O5": -1.05, "O6": -1.17}, "mean_basin_volumes_Å3": {"Bi": 17.2, "V": 6.8, "O": 13.6}}, "ground_state": {"method": "r²SCAN+U", "program": "our DFT code", "energy_above_hull_meV_per_atom": 61, "magnetic_order": "antiferromagnetic", "kind_of_order_is_decided_in_this_method": false}, "notes_on_the_results": {"notes": ["The remaining notes are on the crystal's structure and ground state.", "The crystal's relaxation began in space group C2/m with 9 atoms in the primitive cell, and didn't keep that symmetry.", "Against the structure on which the magnetic orders were first compared, the lowest one's relaxation shifts atoms by up to 0.06 Å.", "The ground state's band edges weren't searched for again with spin–orbit coupling, so its gap with that may be too wide."]}, "run_times": {"this_property": ["Our DFT code, r²SCAN+U single point with Bader charges (36 atoms, 96 k-points, spin-polarised): 94 s on 16 vCPUs (AMD EPYC)."]}}